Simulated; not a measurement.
{"formula": "Tl3InPu2Te6", "space_group": "C2/m", "property": "electric field gradients and quadrupole couplings", "method": {"name": "r²SCAN+rVV10", "program": "dft", "known_error": "In our tests on 74 crystals, none a known magnet or with a U, 83 quadrupole couplings lay typically 10% from the measured ones, but small ones can be far off, and in four salts with nearly degenerate d orbitals Fe's Mössbauer splittings were mostly 1.6 to 3 times too large."}, "notes": ["The gradients are for atoms at rest. Vzz is the tensor's principal value of largest size. A coupling is the size of eQVzz/h, for the isotope's tabulated quadrupole moment Q (Stone, IAEA, INDC(NDS)-0833, 2021). A site's number counts its element's sites in the structure's order.", "Spin–orbit coupling is left out, which can move the gradients at and beside Tl, In, Pu and Te. In our tests it moved some heavy elements' by next to nothing, and Bi's in Bi₂Se₃ by over half.", "We haven't compared a gradient at Tl1 and Tl2 with measurement, so the known error doesn't cover it.", "The gradients are those of the magnetic state, whose order, uneven filling of the orbitals or slight distortion can give a site a gradient or an asymmetry that the structure's symmetry forbids. Where it makes a site's atoms differ, the largest is given. An NQR line leaves out the hyperfine field of that order, which would split it.", "The remaining notes are on the crystal's structure and ground state.", "A partly filled 5f shell has several states in r²SCAN, and a calculation can end in one that is up to 0.1 eV per atom above the lowest, with another gap and another ranking of the magnetic orders.", "The ground state's band edges weren't searched for again with spin–orbit coupling, so its gap with that may be too wide. The ground state's two gaps alone don't show whether spin–orbit coupling has inverted the bands.", "r²SCAN+rVV10 can choose the wrong magnetic order, or give one to a crystal that really has none."], "caution": "The crystal's structure or ground state is in some doubt; see the notes after the results.", "structure": {"cell": {"a": 7.714, "b": 13.531, "c": 8.404, "beta": 108.59}, "sites": [["Tl", "2a", 0, 0, 0], ["Tl", "4g", 0, 0.3253, 0], ["In", "2d", 0, 0.5, 0.5], ["Pu", "4h", 0, 0.1641, 0.5], ["Te", "4i", 0.2508, 0, 0.7243], ["Te", "8j", 0.2297, 0.3401, 0.7119]], "relaxed_in": "r²SCAN+rVV10", "starting_structure": "a calculated one from the Alexandria database"}, "values": {"sites": {"Tl1": {"Vzz_1e21_V_per_m2": -3.97, "asymmetry": 0.13}, "Tl2": {"Vzz_1e21_V_per_m2": -3.58, "asymmetry": 0.35}, "In": {"Vzz_1e21_V_per_m2": 3.92, "asymmetry": 0.25, "Vzz_axis": "towards a neighbouring Te", "isotope": "115In", "quadrupole_coupling_size_MHz": 73.3, "highest_NQR_line_MHz": 12.1}, "Pu": {"Vzz_1e21_V_per_m2": null}, "Te1": {"Vzz_1e21_V_per_m2": 17.1, "asymmetry": 0.44}, "Te2": {"Vzz_1e21_V_per_m2": 20.2, "asymmetry": 0.22}}}, "ground_state": {"method": "r²SCAN+rVV10", "program": "dft", "energy_above_hull_meV_per_atom": 54, "magnetic_order": "antiferromagnetic"}, "notes_on_the_results": {"notes": ["In 10²¹ V/m², Vzz comes out as +10.5 (asymmetry 0.12) at Pu. That isn't given as a value, since the f shell may be partly filled, and this calculation can't be relied on for which of its orbitals are filled.", "By Löwdin's projections, In's p orbital along the axis of Vzz holds 0.55 electrons, and the two across it 0.57 each on average. These counts move charge from anions to cations, so they compare only between sites with like neighbours, and to about 0.03 electron. In our tests an imbalance of under 0.2 electron followed the gradient poorly.", "The remaining notes are on the crystal's structure and ground state.", "The ground state's moments on plutonium are the spins alone, without the orbital moments that spin–orbit coupling brings. The real moments on plutonium, and their order, may be quite different, or they may vanish.", "In r²SCAN+rVV10, a gap as narrow as this crystal's is often half the real one, or less."]}, "run_times": {"this_property": ["r²SCAN+rVV10 single point with electric field gradients (24 atoms, 120 k-points, spin-polarised): 4.5 min on 16 vCPUs (Intel Xeon).", "r²SCAN+rVV10 single point (24 atoms, 120 k-points, spin-polarised): 6.4 min on 16 vCPUs (Intel Xeon).", "Together these used 2.9 vCPU-hours."]}}